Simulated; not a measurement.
{"formula": "C6H3Ag2ClO4S", "space_group": "P2_1/c", "property": "band gap", "method": {"name": "HSE06, without phonons or spin–orbit coupling, but for the values that name the coupling", "program": "dft", "known_error": "In our tests on 80 compounds of Cu or Ag, HSE06 missed the measured gap by 0.35 eV on average, and was usually too narrow."}, "notes": ["Coordinates of k are in the reciprocal axes of the conventional cell."], "values": {"band_gap_eV": 3.11, "gap_type": "direct", "valence_top_at": "Γ", "conduction_bottom_at": "Γ", "least_direct_gap_eV": 3.11, "band_gap_with_spin_orbit_eV": 3.1}, "structure": {"cell": {"a": 11.687, "b": 11.706, "c": 5.98, "beta": 92.59}, "sites": [["Ag", "4e", 0.0299, 0.1398, 0.2843], ["Ag", "4e", 0.1469, 0.6495, 0.6175], ["H", "4e", 0.3108, 0.7294, 0.9182], ["H", "4e", 0.3065, 0.1892, 0.5259], ["H", "4e", 0.4364, 0.6058, 0.6983], ["C", "4e", 0.2304, 0.5914, 0.0892], ["C", "4e", 0.2336, 0.0289, 0.6176], ["C", "4e", 0.3054, 0.637, 0.9323], ["C", "4e", 0.3073, 0.098, 0.5005], ["C", "4e", 0.3773, 0.0492, 0.3469], ["C", "4e", 0.3782, 0.5681, 0.8134], ["O", "4e", 0.0216, 0.076, 0.6953], ["O", "4e", 0.1526, 0.0468, 0.0195], ["O", "4e", 0.1646, 0.6586, 0.2035], ["O", "4e", 0.1672, 0.2184, 0.7912], ["S", "4e", 0.1386, 0.0973, 0.7943], ["Cl", "4e", 0.4616, 0.1377, 0.1887]], "relaxed_in": "r²SCAN+rVV10", "starting_structure": "a measured one from the Crystallography Open Database"}, "ground_state": {"method": "r²SCAN+rVV10", "program": "dft", "energy_above_hull_meV_per_atom": 324, "band_gap_eV": 2.14, "magnetic_order": "none"}, "notes_on_the_results": {"notes": ["The valence bands are as high at the zone-boundary point k = (0.5, 0, 0), to within 0.01 eV.", "The gap with spin–orbit coupling is HSE06's, less the 0.01 eV that the coupling takes from the gap in r²SCAN on this structure."]}, "run_times": {"this_property": ["HSE06 single point with band energies (68 atoms, 12 k-points, bands at 6 k-points): 73 s on 32 vCPUs (AMD EPYC).", "r²SCAN single point, 2 runs (68 atoms): 9 s (12 k-points) and 40 s (60 k-points) on 16 vCPUs (AMD EPYC).", "r²SCAN single point with band energies, 2 runs (68 atoms, 12 k-points): 21 s (bands at 21 k-points) and 38 s (bands at 62 k-points) on 16 vCPUs (AMD EPYC).", "r²SCAN+SOC single point with band energies (68 atoms, 12 k-points, with a search for the band edges over many further k-points): 58 s on 16 vCPUs (AMD EPYC).", "Together these used 83 vCPU-minutes.", "Of these, the runs added for a study of the band edges with spin–orbit coupling (methods run: r²SCAN, r²SCAN+SOC) used 44 vCPU-minutes.", "A calculation may also rest on runs that weren't added for it."]}}